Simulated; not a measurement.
{"formula": "Ba6Au3Br2", "space_group": "C2/m", "property": "relaxed structure and formation energy", "method": {"name": "r²SCAN", "program": "dft", "known_error": "On alloys and other crystals with few anions or none in our tests, it missed measured formation enthalpies by 0.05 eV per atom and volumes by 1.5% on average. Its competing phases and elements may have used any of our builds. Put on one zero, their energies agreed within 0.13 meV per atom in nine of ten, but about one magnetic run in fifty ended in another state."}, "notes": ["A learned potential took the relaxation's first steps, and DFT finished it. No distortion of lower symmetry was looked for, except any that an order of spins or orbitals brings, so the crystal may be unstable against one.", "The values with spin–orbit coupling rest on a further run, with no atom moved. All the others leave it out.", "The hull is built from a list of measured and predicted phases of these elements, in the same method. Most of those were relaxed by a learned potential and then loosely by DFT, which in a few left the potential's cell as it was.", "In our tests the cohesive energies of 22 transition metals missed by 0.4 eV per atom on average, and a compound carries its elements' errors in proportion.", "The states at the Fermi level are averaged over about 0.1 eV.", "A label such as Ba1 counts that element's sites, in the structure's order.", "The formation energy is relative to bcc Ba, fcc Au and solid Br₂.", "Our list of phases has no other structure of this formula, so none was compared."], "structure": {"cell": {"a": 8.18, "b": 14.187, "c": 8.471, "beta": 108.98}, "sites": [["Ba", "4i", 0.2595, 0, 0.7765], ["Ba", "8j", 0.2438, 0.166, 0.2277], ["Au", "2a", 0, 0, 0], ["Au", "4g", 0, 0.3307, 0], ["Br", "4h", 0, 0.1658, 0.5]], "relaxed_in": "r²SCAN", "before_relaxation": {"source": "a calculated one from the Alexandria database", "space_group": "C2/m", "cell": {"a": 8.272, "b": 14.339, "c": 8.542, "beta": 109}, "sites": [["Ba", "4i", 0.2605, 0, 0.7765], ["Ba", "8j", 0.2437, 0.1656, 0.2269], ["Au", "2a", 0, 0, 0], ["Au", "4g", 0, 0.3308, 0], ["Br", "4h", 0, 0.1662, 0.5]]}}, "values": {"formation_energy_eV_per_atom": -1.132, "energy_above_hull_meV_per_atom": 15, "cohesive_energy_eV_per_atom": 3.42, "band_gap_eV": 0.0, "states_at_fermi_level_per_eV_per_atom": 0.56, "unenhanced_sommerfeld_coefficient_mJ_per_K2_per_mol_of_atoms": 1.32, "density_g_per_cm3": 5.63, "volume_Å3_per_atom": 42.26, "magnetic_order": "none", "formation_energy_with_spin_orbit_eV_per_atom": -1.136, "band_gap_with_spin_orbit_eV": 0.0, "states_at_fermi_level_with_spin_orbit_per_eV_per_atom": 0.58, "dimensions_of_bonding": 3, "is_polar": false, "nearest_neighbours_Å": {"Ba–Au": 3.27, "Ba–Br": 3.5}, "neighbours": {"Ba1": "3 Au (1 at 3.27 and 2 at 3.29 Å) and 2 Br at 3.51 Å", "Ba2": "3 Au (1 at 3.27 and 2 at 3.28 Å) and 2 Br at 3.50 and 3.51 Å", "Au1": "6 Ba (2 at 3.27 and 4 at 3.28 Å) [octahedron]", "Au2": "6 Ba (2 at 3.27, 2 at 3.28 and 2 at 3.29 Å) [octahedron, angles 86 to 93°]", "Br": "6 Ba (2 at 3.50 and 4 at 3.51 Å) [BrBa₆ octahedron, angles 85 to 96°]"}, "lowest_mixture_of_other_formulas": [{"formula": "Ba2AuBr", "space_group": "R-3m", "share_of_atoms": 0.727, "formation_energy_eV_per_atom": -1.366, "structure_is_from": "Alexandria"}, {"formula": "Ba2Au", "space_group": "Fd-3m", "share_of_atoms": 0.273, "formation_energy_eV_per_atom": -0.562, "structure_is_from": "Alexandria"}], "energy_above_that_mixture_meV_per_atom": 15}, "notes_on_the_results": {"notes": ["No lower state came from starting with parallel or opposed spins."]}, "run_times": {"relaxation_and_ground_state": ["The learned potential PET-MAD, first guess at the structure, which DFT may not use (11 atoms): 17 s on 4 vCPUs (AMD EPYC).", "r²SCAN single point, 3 runs (11 atoms): from 20 s (80 k-points, light settings) to 51 s (3×3×3 k-mesh, spin-polarised) on 4 vCPUs (Intel Xeon), summing to 97 s.", "r²SCAN single point, 7 runs (spin-polarised, light settings): from 19 s to 84 s (both of those: 11 atoms, 80 k-points) on 16 vCPUs, summing to 4.9 min.", "r²SCAN relaxation, 2 runs (11 atoms): 23 s (200 k-points, 2 steps) and 56 s (100 k-points, 7 steps) on 16 vCPUs (Intel Xeon).", "r²SCAN single point with band energies (11 atoms, 96 k-points, bands at 150 k-points): 31 s on 16 vCPUs (Intel Xeon).", "r²SCAN single point with density of states (11 atoms, 36 k-points, 288-point k-mesh for the density of states): 19 s on 16 vCPUs (Intel Xeon).", "r²SCAN+SOC single point with density of states (11 atoms, 36 k-points, 288-point k-mesh for the density of states): 76 s on 16 vCPUs (Intel Xeon).", "Together these used 2.3 vCPU-hours."]}}